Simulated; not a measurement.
{"formula": "Pt", "space_group": "P6_3/mmc", "property": "relaxed structure and formation energy", "method": {"name": "r²SCAN", "program": "dft", "known_error": "On elements in our tests, it missed measured volumes by 1.5% on average. Its competing phases and elements may have used any of our builds. Put on one zero, their energies agreed within 0.13 meV per atom in nine of ten, but about one magnetic run in fifty ended in another state."}, "notes": ["A learned potential took the relaxation's first steps, and DFT finished it. No distortion of lower symmetry was looked for, except any that an order of spins or orbitals brings, so the crystal may be unstable against one.", "The values with spin–orbit coupling rest on a further run, with no atom moved. All the others leave it out.", "The hull is built from a list of measured and predicted phases of these elements, in the same method. Most of those were relaxed by a learned potential and then loosely by DFT, which in a few left the potential's cell as it was.", "In our tests the cohesive energies of 22 transition metals missed by 0.4 eV per atom on average, and a compound carries its elements' errors in proportion.", "The states at the Fermi level are averaged over about 0.1 eV.", "The formation energy is relative to fcc Pt.", "The relaxed crystal is itself among the listed phases, one from the Materials Project."], "values": {"formation_energy_eV_per_atom": 0.062, "energy_above_hull_meV_per_atom": 62, "cohesive_energy_eV_per_atom": 5.62, "band_gap_eV": 0.0, "states_at_fermi_level_per_eV_per_atom": 1.56, "unenhanced_sommerfeld_coefficient_mJ_per_K2_per_mol_of_atoms": 3.69, "density_g_per_cm3": 21.02, "volume_Å3_per_atom": 15.41, "magnetic_order": "none", "formation_energy_with_spin_orbit_eV_per_atom": 0.055, "band_gap_with_spin_orbit_eV": 0.0, "states_at_fermi_level_with_spin_orbit_per_eV_per_atom": 1.45, "dimensions_of_bonding": 3, "is_polar": false, "nearest_neighbours_Å": {"Pt–Pt": 2.73}, "neighbours": {"Pt": "12 Pt (6 at 2.73 and 6 at 2.86 Å) [anticuboctahedron]"}}, "measured": ["Measured on Pt (Fm-3m): Sommerfeld coefficient 6.74 mJ/(K²·mol of atoms) (low-temperature heat capacity).", "Measured on Pt (Fm-3m): Sommerfeld coefficient 7 mJ/(K²·mol of atoms).", "Measured on Pt (Fm-3m): Sommerfeld coefficient 6.72 mJ/(K²·mol of atoms).", "Measured on Pt (phase not stated): band gap 0 eV (a metal, no gap).", "Measured on Pt (Fm-3m): band gap 0 eV (a metal, no gap).", "Measured on Pt (Fm-3m): cohesive energy 5.85 eV per atom (298 K).", "Measured on Pt (fcc, Fm-3m): cohesive energy 565.3 kJ/mol (heat of sublimation).", "Measured on Pt (cubic, Fm-3m): density 21.4 g/cm³.", "Measured on Pt (cubic, Fm-3m): density 21.5 g/cm³ (298 K).", "Measured on Pt (fcc, Fm-3m): density 21.4 g/cm³ (293 K).", "Measured on Pt (Fm-3m): volume 15.09 Å³/atom (diffraction)."], "structure": {"cell": {"a": 2.734, "c": 4.76}, "sites": [["Pt", "2c", "1/3", "2/3", 0.25]], "relaxed_in": "r²SCAN", "before_relaxation": {"source": "a calculated one from the Alexandria database", "space_group": "P6_3/mmc", "cell": {"a": 2.765, "c": 4.77}, "sites": [["Pt", "2c", "1/3", "2/3", 0.25]]}}, "notes_on_the_results": {"notes": ["Another structure of this formula, a measured one (COD 4334349) in space group Fm-3m, lies 61 meV per atom below the crystal. That structure has a formation energy of 0.002 eV per atom and 15.3 Å³ per atom, and is listed with 1 atom in its primitive cell. On its own mesh of k-points, that structure's gap is zero in r²SCAN.", "No lower state came from starting with parallel or opposed spins."]}, "run_times": {"relaxation_and_ground_state": ["The learned potential PET-MAD, first guess at the structure, which DFT may not use (2 atoms): 11 s on 4 vCPUs (Intel Xeon).", "r²SCAN single point, 7 runs: from 5 s (2 atoms, 2,304 k-points, light settings) to 16 s (4 atoms, 1,152 k-points, spin-polarised, light settings) on 4 vCPUs (AMD EPYC), summing to 67 s.", "r²SCAN relaxation, 2 runs (2 atoms, 5 steps): 13 s (3,564 k-points) and 21 s (8,064 k-points) on 4 vCPUs (AMD EPYC).", "r²SCAN single point with band energies (2 atoms, 1,568 k-points, bands at 488 k-points): 9 s on 4 vCPUs (AMD EPYC).", "r²SCAN single point with density of states (2 atoms, 5,292 k-points): 14 s on 4 vCPUs (AMD EPYC).", "r²SCAN+SOC single point with density of states (2 atoms, 5,292 k-points): 9 s on 16 vCPUs (AMD EPYC).", "Together these used 11 vCPU-minutes."]}}